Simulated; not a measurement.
{"formula": "Hf4ZnN2", "space_group": "Cmcm", "property": "relaxed structure and formation energy", "method": {"name": "r²SCAN", "program": "dft", "known_error": "On compounds other than oxides and halides in our tests, it missed measured formation enthalpies by 0.06 eV per atom and volumes by 1.6% on average. Its competing phases and elements may have used any of our builds. Put on one zero, their energies agreed within 0.13 meV per atom in nine of ten, but about one magnetic run in fifty ended in another state."}, "notes": ["A learned potential took the relaxation's first steps, and DFT finished it. No distortion of lower symmetry was looked for, except any that an order of spins or orbitals brings, so the crystal may be unstable against one.", "The values with spin–orbit coupling rest on a further run, with no atom moved. All the others leave it out.", "The hull is built from a list of measured and predicted phases of these elements, in the same method. Most of those were relaxed by a learned potential and then loosely by DFT, which in a few left the potential's cell as it was.", "In our tests the cohesive energies of 22 transition metals missed by 0.4 eV per atom on average, and a compound carries its elements' errors in proportion.", "The states at the Fermi level are averaged over about 0.1 eV.", "A label such as Hf1 counts that element's sites, in the structure's order.", "The formation energy is relative to hcp Hf, hcp Zn and N₂ molecules.", "Our list of phases has no other structure of this formula, so none was compared."], "values": {"formation_energy_eV_per_atom": -1.238, "energy_above_hull_meV_per_atom": 10, "cohesive_energy_eV_per_atom": 6.45, "band_gap_eV": 0.0, "states_at_fermi_level_per_eV_per_atom": 0.26, "unenhanced_sommerfeld_coefficient_mJ_per_K2_per_mol_of_atoms": 0.61, "density_g_per_cm3": 12.88, "volume_Å3_per_atom": 14.87, "magnetic_order": "none", "formation_energy_with_spin_orbit_eV_per_atom": -1.238, "band_gap_with_spin_orbit_eV": 0.0, "states_at_fermi_level_with_spin_orbit_per_eV_per_atom": 0.26, "dimensions_of_bonding": 3, "is_polar": false, "nearest_neighbours_Å": {"Hf–N": 2.24, "Hf–Zn": 2.65}, "neighbours": {"Hf1": "4 N at 2.32 Å, 2 Zn at 3.10 Å and 12 Hf at 3.14 to 3.40 Å", "Hf2": "2 N at 2.24 Å (148° apart), 2 Zn at 2.65 Å and 10 Hf (4 at 3.09, 2 at 3.30 and 4 at 3.40 Å)", "Hf3": "3 N at 2.24 Å, 2 Zn at 2.71 Å and 10 Hf at 2.96 to 3.34 Å", "Zn": "8 Hf (2 at 2.65, 4 at 2.71 and 2 at 3.10 Å)", "N": "6 Hf (4 at 2.24 and 2 at 2.32 Å) [NHf₆ octahedron, angles 83 to 97°]"}, "shortest_distances_of_other_pairs_Å": {"Zn–Zn": 3.3}, "lowest_mixture_of_other_formulas": [{"formula": "Hf3N2", "space_group": "R-3m", "share_of_atoms": 0.476, "formation_energy_eV_per_atom": -1.608, "structure_is_from": "the Materials Project"}, {"formula": "Hf3ZnN", "space_group": "Cmcm", "share_of_atoms": 0.357, "formation_energy_eV_per_atom": -0.98, "structure_is_from": "the Materials Project"}, {"formula": "Hf3Zn3N", "space_group": "Fd-3m", "share_of_atoms": 0.167, "formation_energy_eV_per_atom": -0.796, "structure_is_from": "the Materials Project"}], "energy_above_that_mixture_meV_per_atom": 10}, "structure": {"cell": {"a": 3.303, "b": 11.042, "c": 11.413}, "sites": [["Hf", "4a", 0, 0, 0], ["Hf", "4c", 0, 0.4229, 0.25], ["Hf", "8f", 0, 0.2618, 0.6072], ["Zn", "4c", 0, 0.1107, 0.25], ["N", "8f", 0, 0.3668, 0.0611]], "relaxed_in": "r²SCAN", "before_relaxation": {"source": "a calculated one from the Alexandria database", "space_group": "Cmcm", "cell": {"a": 3.314, "b": 11.092, "c": 11.481}, "sites": [["Hf", "4a", 0, 0, 0], ["Hf", "4c", 0, 0.4221, 0.25], ["Hf", "8f", 0, 0.261, 0.6068], ["Zn", "4c", 0, 0.1112, 0.25], ["N", "8f", 0, 0.3671, 0.061]]}}, "notes_on_the_results": {"notes": ["Through its 4 N, Hf1 shares edges with 4 Hf, and corners with 12 Hf (Hf–N–Hf 94 to 176°). Through its 2 N, Hf2 shares corners with 10 Hf (Hf–N–Hf 87 to 165°). Through its 3 N, Hf3 shares edges with 3 Hf, and corners with 9 Hf (Hf–N–Hf 87 to 176°). That count leaves out Zn.", "The relaxed crystal is itself among the listed phases, one from Alexandria.", "No lower state came from starting with parallel spins."]}, "run_times": {"relaxation_and_ground_state": ["The learned potential PET-MAD, first guess at the structure, which DFT may not use (14 atoms): 11 s on 4 vCPUs (Intel Xeon).", "r²SCAN single point, 2 runs (14 atoms): 17 s (48 k-points, spin-polarised) and 21 s (225 k-points, light settings) on 4 vCPUs.", "r²SCAN single point, 3 runs (14 atoms): from 11 s (225 k-points, spin-polarised, light settings) to 20 s (450 k-points) on 16 vCPUs, summing to 43 s.", "r²SCAN relaxation (14 atoms, 192 k-points, 5 steps): 20 s on 16 vCPUs (AMD EPYC).", "r²SCAN single point with band energies (14 atoms, 240 k-points, bands at 206 k-points): 24 s on 16 vCPUs (AMD EPYC).", "r²SCAN single point with density of states (14 atoms, 96 k-points, 768-point k-mesh for the density of states): 12 s on 16 vCPUs (AMD EPYC).", "r²SCAN+SOC single point with density of states (14 atoms, 96 k-points, 768-point k-mesh for the density of states): 1.8 min on 16 vCPUs (AMD EPYC).", "Together these used 59 vCPU-minutes."]}}